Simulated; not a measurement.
{"formula": "CsPbPO4", "space_group": "Pnma", "property": "large polarons", "method": {"name": "r²SCAN, by Fröhlich's model and Feynman's solution of it, from the band masses, the Born charges and the vibrations at Γ", "program": "dft", "known_error": "In our tests on six simple semiconductors and halides, the electrons' coupling lay within 20% of the value that follows from measurements in five (listed by Devreese, arXiv:cond-mat/0004497) and was half of it in CuCl (whose measured phonon we took from memory), and holes, edges of d or f bands and compounds of Pb, Bi or Po weren't tested."}, "notes": ["Spin–orbit coupling is left out. Where an edge is made of the levels of Pb, other than s levels, it can change that carrier's mass severalfold, and the other values change with the mass.", "Masses are in electron masses, at the polar phonons' energy from each band edge, and α is the Fröhlich coupling. The model leaves out short-range forces, which can trap a carrier whatever its α.", "Here k is in the reciprocal vectors of the cell that is given.", "The remaining notes are on the crystal's structure and ground state.", "The gap in r²SCAN is typically 20 to 30% too narrow, by our tests.", "With spin–orbit coupling a gap in r²SCAN is usually too narrow, so it needn't be nearer the real one than the gap without."], "values": {"electron_frohlich_coupling": 5.91, "electron_polaron_binding_meV": null, "electron_polaron_mass_m_e": null, "hole_frohlich_coupling": 11.7, "hole_polaron_binding_meV": null, "hole_polaron_mass_m_e": null, "mean_longitudinal_polar_phonon_meV": 30}, "structure": {"cell": {"a": 9.956, "b": 5.672, "c": 9.092}, "sites": [["Cs", "4c", 0.0235, 0.25, 0.1492], ["Pb", "4c", 0.1582, 0.25, 0.593], ["P", "4c", 0.3336, 0.25, 0.9129], ["O", "4c", 0.3981, 0.25, 0.7599], ["O", "4c", 0.4432, 0.25, 0.0351], ["O", "8d", 0.2448, 0.0267, 0.9336]], "relaxed_in": "r²SCAN", "starting_structure": "a calculated one from the Materials Project"}, "ground_state": {"method": "r²SCAN", "program": "dft", "energy_above_hull_meV_per_atom": 0, "magnetic_order": "none"}, "notes_on_the_results": {"notes": ["ε∞ is 3.16 and ε₀ is 16.3, and 1/ε∞ − 1/ε₀, as a mean over directions, is 0.250. The longitudinal polar modes that screen most lie between 10 and 125 meV. One mean stands for them only roughly.", "Electrons, at a point near k = (0, 0.31, 0): the conductivity mass is 1.0, and α uses ⟨√m⟩² = 1.1. Summed over the polar modes, α is 5.91, and with a mean phonon of 31 meV the length √(ħ/2mω) is 10.8 Å. The polaron is bound by 201 meV, and its mass is 8.6. The polaron's binding and mass count as no value, since so strongly coupled a carrier may well trap itself and hop, which a large polaron's model doesn't describe.", "Holes, at the zone-boundary point k = (0, 0.5, 0.5): the conductivity mass is 3.1, and α uses ⟨√m⟩² = 4.3, over 2 bands. Summed over the polar modes, α is 11.70, and with a mean phonon of 31 meV the length √(ħ/2mω) is 5.4 Å. The polaron is bound by 531 meV, and its mass is 5000. With the band's anisotropy, the coupling is taken to add to the polaron's mass as α = 17.58 would in a round band. The bands' mixing, which is left out, would make the polaron heavier. By direction and band, the masses run from about 1.3 to 56 or more, so one mass stands for them only roughly. The polaron's binding and mass count as no value, since so strongly coupled a carrier may well trap itself and hop, which a large polaron's model doesn't describe."]}, "run_times": {"this_property": ["r²SCAN DFPT Γ-point phonons, permittivity and Born charges with their ground state (28 atoms, 24 k-points, further k-points of its own for the field's response): 71 s on 16 vCPUs (AMD EPYC).", "r²SCAN single point with band energies, 2 runs (28 atoms, 24 k-points): 22 s (bands at 56 k-points) and 33 s (bands at 99 k-points) on 16 vCPUs (AMD EPYC).", "r²SCAN single point with band energies (28 atoms, 24 k-points, bands at 1 k-point): 13 s on 4 vCPUs (AMD EPYC).", "Together these used 34 vCPU-minutes."]}}